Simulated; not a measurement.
{"formula": "Zn2Ga3Al2", "space_group": "Immm", "property": "plasma frequency and Fermi velocity", "method": {"name": "r²SCAN", "program": "The DFT code and BoltzTraP2 26.3.1", "known_error": "In our tests on 28 metals, its plasma frequencies missed the measured ones by 13% in the median and were mostly too high, most of all in the magnets Fe and FeSn, at 1.7 and 2.6 times the measured."}, "notes": ["BoltzTraP2 interpolated the bands from 1214 irreducible k-points. The sums over the Fermi surface are at 300 K, without spin–orbit coupling. The plasma frequency is Drude's, unscreened. All electrons are taken to have one mean free path λ, which isn't calculated. Correlations that make electrons heavier are left out."], "values": {"plasma_frequency_eV": 8.35, "rms_fermi_velocity_1e5_m_per_s": 12.4, "resistivity_times_mean_free_path_1e-16_ohm_m2": 9.32, "lowest_plasma_frequency_eV": 6.92, "highest_plasma_frequency_eV": 9.02, "resistivity_times_mean_free_path_along_best_axis_1e-16_ohm_m2": 8.14, "resistivity_times_mean_free_path_along_worst_axis_1e-16_ohm_m2": 12.6}, "structure": {"cell": {"a": 3.864, "b": 4.139, "c": 15.038}, "sites": [["Zn", "4i", 0, 0, 0.397], ["Ga", "2b", 0, 0.5, 0.5], ["Ga", "4j", 0.5, 0, 0.2618], ["Al", "4i", 0, 0, 0.1203]], "relaxed_in": "r²SCAN", "starting_structure": "a calculated one from the Alexandria database"}, "ground_state": {"method": "r²SCAN", "program": "dft", "energy_above_hull_meV_per_atom": 100, "magnetic_order": "none"}, "notes_on_the_results": {"notes": ["The plasma frequency is 9.02 eV along a, 8.92 along b and 6.92 along c, with a root mean square of 8.35.", "The resistivity times λ is 8.14 × 10⁻¹⁶ Ω m² along a, 8.33 along b and 12.6 along c, with a harmonic mean of 9.32.", "The remaining notes are on the crystal's structure and ground state.", "The crystal's relaxation began in space group C2/m with 7 atoms in the primitive cell, and ended within 0.03 Å of the higher symmetry of space group Immm."]}, "run_times": {"this_property": ["r²SCAN single point with band energies, 5 runs (7 atoms, 384 k-points): from 11 s (bands at 164 k-points) to 25 s (bands at 1,214 k-points) on 16 vCPUs, summing to 79 s.", "BoltzTraP2, band interpolation and Boltzmann transport, 3 runs (7 atoms): from 9 s (7 bands, 164 irreducible k-points) to 15 s (7 bands, 1,214 irreducible k-points) on 4 vCPUs (AMD EPYC), summing to 33 s.", "Together these used 23 vCPU-minutes."]}}